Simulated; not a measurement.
{"formula": "Mg2InTaO6", "space_group": "R3", "property": "piezoelectric response", "method": {"name": "r²SCAN, from the Berry phases and stresses of strained cells, the Born charges and the vibrations at Γ, at 0 K", "program": "dft", "known_error": "In our tests of r²SCAN on three crystals like wurtzite, d₃₃ was 2 to 20% from the measured one, and a soft crystal's coefficients, or those whose electrons' and atoms' parts largely cancel, can be much further off."}, "notes": ["The coefficients are the independent ones of one domain, in Voigt's notation, with x along a and y in the plane of a and b. e is for a held strain, and d for a free crystal. Both change sign in the inverted crystal.", "The values leave out spin–orbit coupling.", "The remaining notes are on the crystal's structure and ground state.", "In a wide-gap oxide of Ti, V, Nb, Ta, Mo or W, the gap in r²SCAN is typically 0 to 15% below the measured edge of absorption, by our tests."], "caution": "Some of these results are doubtful; see the notes after them.", "structure": {"cell": {"a": 5.241, "c": 14.131}, "sites": [["Mg", "3a", 0, 0, 0], ["Mg", "3a", 0, 0, 0.5003], ["In", "3a", 0, 0, 0.2135], ["Ta", "3a", 0, 0, 0.7071], ["O", "9b", 0.009, 0.7143, 0.6087], ["O", "9b", 0.0275, 0.3421, 0.7699]], "relaxed_in": "r²SCAN", "starting_structure": "a calculated one, made by putting other elements into a structure from the Materials Project or the Crystallography Open Database and relaxing it with the learned potential PET-OMat"}, "values": {"largest_longitudinal_e_C_per_m2": 0.66, "largest_longitudinal_d_pC_per_N": 4.7, "largest_shear_d_pC_per_N": 9.8, "size_of_hydrostatic_d_pC_per_N": 1.4, "largest_longitudinal_g_mV_m_per_N": 34.4, "largest_thickness_coupling_k2_percent": 1.1, "largest_shear_thickness_coupling_k2_percent": 5.5, "largest_clamped_film_e31f_C_per_m2": 0.96, "largest_harvesting_figure_GPa": 6.9, "e_C_per_m2": {"e11": -0.31, "e14": 0.17, "e15": 0.62, "e22": 0.33, "e31": -0.26, "e33": -0.23}, "d_pC_per_N": {"d11": -1.7, "d14": 2.8, "d15": 7.8, "d22": 2.4, "d31": -0.5, "d33": -0.5}, "elastic_constants_GPa": {"C11": 302, "C12": 127, "C13": 101, "C33": 274, "C44": 83.2, "C14": 9.9, "C15": -5.5}}, "ground_state": {"method": "r²SCAN", "program": "dft", "energy_above_hull_meV_per_atom": 21, "magnetic_order": "none"}, "notes_on_the_results": {"notes": ["The longitudinal e is largest in size along (x, y, z) = (0.23, 0.90, 0.38), at +0.66 C/m². Of that, +0.01 comes from the electrons with the atoms held, and +0.65 from the atoms' shifts, to which the vibration at 248 cm⁻¹ (64% O and 22% Mg, by kinetic energy) gives +0.37.", "A plate's most nearly longitudinal thickness vibration has a coupling k² of up to 1.1%, with the plate's normal along (x, y, z) = (0.21, 0.90, 0.38). Along it, the static permittivity with the cell held is 14.5, and the stiffness against stretching is 287 GPa. A shear thickness vibration's k² is up to 5.5%, with the normal along (x, y, z) = (0.65, 0.76, 0.02). Its motion is along (x, y, z) = (−0.44, 0.30, 0.84), with an e of 0.75 C/m² in size and a stiffness at zero field of 78.7 GPa. The static permittivity along that normal is 14.0.", "In a film that its substrate holds in the plane, the transverse coefficient e₃₁,f, which is the charge on its faces for a stretch in the plane, is up to 0.96 C/m² in size, with the film's normal along (x, y, z) = (0.00, 0.86, 0.51). With that normal, e₃₁,f is −0.96 C/m² for a stretch along (x, y, z) = (0.66, −0.38, 0.65), against −0.43 for one across that. Of the −0.96, −0.04 comes from the electrons with the atoms held, and −0.92 from the atoms' shifts. The harvesting figure e₃₁,f²/ε is up to 6.9 GPa, with the normal along (x, y, z) = (0.00, 0.87, 0.49), where the film's relative permittivity is 15.0.", "In size, the largest longitudinal d is 4.7 pC/N, along (x, y, z) = (0.18, 0.89, 0.41). The largest voltage coefficient g of a plate with electrodes on its faces, which is d over the free crystal's permittivity, both along its normal, is 34.4 mV m/N, along (x, y, z) = (0.19, 0.90, 0.39). The largest shear coefficient of any cut is 9.8 pC/N in size, with the field along (x, y, z) = (0.71, 0.71, 0.07), and the shear in a plane that contains the field. The hydrostatic coefficient, which is the polarisation that an equal pressure on all sides gives, is 1.4 pC/N in size. For a field along the polar axis, in whichever sense gives the larger result, the least of the three principal strain coefficients is 0.5 pC/N. That is no further from zero than its error of 0.8 pC/N, so its sign isn't settled."]}, "run_times": {"this_property": ["r²SCAN DFPT Γ-point phonons, permittivity and Born charges with their ground state (10 atoms, 98 k-points, further k-points of its own for the field's response): 17 s on 16 vCPUs (Intel Xeon).", "r²SCAN single point with Berry-phase polarisation, 5 runs (10 atoms, 5×5×5 k-mesh): 12 to 19 s each on 4 vCPUs, summing to 85 s.", "Together these used 10 vCPU-minutes."]}}